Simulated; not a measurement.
{"formula": "Ti4MoIr3", "space_group": "I4/mmm", "property": "electron–phonon coupling and superconductivity", "method": {"name": "Harmonic phonons and their coupling to the electrons by linear response in PBEsol, with spin–orbit coupling, and then the isotropic Eliashberg equations, with an assumed μ* of 0.13, the conventional value (arXiv:cond-mat/9604124), which we take at the phonons' root mean square energy", "program": "dft", "known_error": "In our tests on 11 heavy superconductors it gave 0.4 to 3.4 times the measured transition temperatures, and typically 0.8 times."}, "notes": ["The mesh of phonons stands for a supercell 11 Å wide. The electrons' smearing of 0.4 eV, with which the phonons were calculated, can hide a weak charge-density wave. For the sums over the Fermi surface, the phonons and their coupling were interpolated onto a much denser mesh.", "Our own script gets the gap at 0 K, which is Δ and not 2Δ, from the isotropic transition by Mitrović's fit, the coherence length from that gap, and the penetration depth from λ and the plasma energy, as means over directions for a crystal without defects.", "It's in PBEsol since we don't run r²SCAN's linear response with spin–orbit coupling."], "caution": "Some of these results are doubtful; see the notes after them.", "values": {"electron_phonon_coupling_lambda": 0.44, "lambda_by_the_element_that_moves": {"Ti": 0.13, "Mo": 0.03, "Ir": 0.28}, "three_lowest_branches_share_of_lambda_percent": 35, "most_strongly_coupled_share_of_the_zone_that_gives_half_of_lambda_percent": 39, "superconducting_temperature_K": 0.49, "superconducting_temperature_at_other_mu_star_K": {"0.10": 1.0, "0.16": 0.2}, "superconducting_temperature_anisotropic_K": 0.6, "superconducting_temperature_by_mcmillans_formula_K": 0.59, "superconducting_temperature_by_allen_and_dynes_formula_K": 0.6, "superconducting_gap_meV": 0.075, "london_penetration_depth_nm": 66, "coherence_length_nm": 690, "sommerfeld_coefficient_with_phonon_enhancement_mJ_per_K2_per_mol_of_formula_units": 15, "states_of_both_spins_at_fermi_level_per_eV_per_atom": 0.57, "plasma_energy_eV": 3.6, "root_mean_square_fermi_speed_1e6_m_per_s": 0.35, "coupling_weighted_logarithmic_mean_phonon_energy_meV": 15, "coupling_weighted_root_mean_square_phonon_energy_meV": 20, "lambda_times_mean_square_phonon_energy_meV2": 180, "phonon_energy_below_which_half_of_lambda_lies_meV": 13, "highest_phonon_energy_meV": 43}, "structure": {"cell": {"a": 4.406, "c": 12.31}, "sites": [["Ti", "8g", 0, 0.5, 0.1236], ["Mo", "2a", 0, 0, 0], ["Ir", "2b", 0, 0, 0.5], ["Ir", "4e", 0, 0, 0.252]], "relaxed_in": "r²SCAN", "starting_structure": "a calculated one from the Alexandria database"}, "ground_state": {"method": "r²SCAN", "program": "dft", "energy_above_hull_meV_per_atom": 0, "magnetic_order": "none"}, "notes_on_the_results": {"notes": ["The values aren't for the structure given, but for the one to which it relaxes again in PBEsol without spin–orbit coupling, where its volume is 2.0% smaller.", "The anisotropic transition temperature is from equations that let the gap vary over the Fermi surface, and follow the density of states away from the Fermi level. At a quarter of that temperature, the middle 90% of the states at the Fermi level have gaps of 0.061 to 0.121 meV, a spread of 69% of their mean. With a transition under 1 K, that spread is unsure, and isn't among the values.", "With an eighth of the points on the mesh for the Fermi surface, λ comes out 5% higher, and the transition 0.1 K higher. The full mesh's density of states is within 3% of the converged one. The phonons' own mesh wasn't refined. The phonons were calculated directly at none of the wavevectors that would double the primitive cell, so an instability there could be missed."]}, "run_times": {"this_property": ["PBEsol single point, 2 runs (8 atoms): 4 s (75 k-points) and 6 s (800 k-points) on 4 vCPUs.", "PBEsol relaxation (8 atoms, 288 k-points, 6 steps): 17 s on 4 vCPUs (Intel Xeon).", "PBEsol+SOC DFPT electron–phonon coupling with its ground state, Boltzmann resistivity and Eliashberg equations (8 atoms, 243 k-points, 9-point q-mesh, 4,608-point fine k- and q-mesh): 80 min on 60 vCPUs (Intel Xeon).", "Together these used 80 vCPU-hours."]}}